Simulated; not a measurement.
{"formula": "La2GeS5", "space_group": "P2_1/c", "property": "lattice thermal conductivity", "of": {"temperature_K": 600}, "method": {"name": "the phonons' Boltzmann equation with three-phonon, four-phonon and isotope scattering, and wave-like tunnelling between branches, on forces from r²SCAN", "program": "The DFT code, phono3py 4.13 and FourPhonon 1.3, with our own scripts for the force constants", "known_error": "In our test of r²SCAN near 300 K on 7 crystals with such strongly damped phonons, it was typically a factor of 1.4 from the measured value, and mostly too low."}, "notes": ["The conductivity is a mean over directions, for the perfect lattice as it is at 0 K, whether or not that survives to this temperature.", "The force constants were fitted to the forces in 70 randomly displaced supercells, with Born charges found by perturbation theory with r²SCAN.", "The strongest bonds set the cubic forces' share, which says little of a loosely held atom.", "The carriers' medians are weighted by the heat that each mode carries, and that of the free path needn't be the product of the other two. These medians follow whichever modes still carry the heat, so more scattering can raise them.", "Branches are counted from the lowest at each wavevector.", "The phonons' mesh has 147 wavevectors, and a listed mode's share of the heat is that of all its equivalent wavevectors together. The modes nearest Γ also stand for the longer waves that the mesh misses, so their shares, and those of the lowest frequencies, depend on the mesh.", "Tunnelling between branches is in the conductivity, and is left out of the shares of the heat and of the medians.", "An element's sites are numbered in the order in which the structure lists them.", "Wavevectors q are in the reciprocal axes of the conventional cell.", "The remaining notes are on the crystal's structure and ground state.", "The gap in r²SCAN is typically 20 to 30% too narrow, by our tests."], "caution": "Some of these results are doubtful; see the notes after them.", "values": {"conductivity_W_per_m_K": 0.91, "conductivity_by_axis_W_per_m_K": {"a": 0.85, "b": 0.98, "c": 0.92}, "principal_conductivities_W_per_m_K": [0.81, 0.94, 0.98], "isotopically_pure_conductivity_W_per_m_K": 0.91, "conductivity_in_100_nm_grains_W_per_m_K": 0.77, "conductivity_by_axis_within_one_100_nm_grain_W_per_m_K": {"a": 0.72, "b": 0.86, "c": 0.76}, "frequency_below_which_heat_is_carried_in_100_nm_grains_cm-1": {"50%": 40, "90%": 94}, "percent_of_heat_by_the_lowest_three_branches_in_100_nm_grains": 62, "lattice_thermal_diffusivity_mm2_per_s": 0.54, "isochoric_heat_capacity_MJ_per_m3_K": 1.68, "heat_carriers": {"median_free_path_nm": 18, "median_speed_km_per_s": 2.4, "median_lifetime_ps": 5.8, "percent_of_heat_capacity_that_carries_half_the_heat": 0.44}, "frequency_below_which_heat_is_carried_cm-1": {"50%": 36, "90%": 86}, "percent_of_heat_by_frequency_cm-1": {"0 to 20": 12, "20 to 40": 44, "40 to 60": 27, "60 to 80": 5, "80 to 100": 5, "100 to 120": 2, "over 120": 5}, "percent_of_heat_by_branch": {"1": 24, "2": 27, "3": 16, "4": 8, "5": 9, "6": 1, "7 to 96": 16}, "modes_that_carry_the_most_heat": [{"branch": 3, "at": "q = (0, 0, 1/7)", "equivalent_wavevectors": 2, "frequency_cm-1": 28, "speed_km_per_s": 4.5, "lifetime_ps": 16, "percent_of_heat": 5.2}, {"branch": 3, "at": "q = (1/7, 0, 0)", "equivalent_wavevectors": 2, "frequency_cm-1": 28, "speed_km_per_s": 4.2, "lifetime_ps": 12, "percent_of_heat": 3.8}, {"branch": 4, "at": "q = (0, 1/3, 0)", "equivalent_wavevectors": 2, "frequency_cm-1": 42, "speed_km_per_s": 4.5, "lifetime_ps": 5.5, "percent_of_heat": 3.1}, {"branch": 2, "at": "q = (1/7, 0, 0)", "equivalent_wavevectors": 2, "frequency_cm-1": 18, "speed_km_per_s": 2.7, "lifetime_ps": 24, "percent_of_heat": 3.0}, {"branch": 3, "at": "q = (1/7, 0, −1/7)", "equivalent_wavevectors": 2, "frequency_cm-1": 37, "speed_km_per_s": 4.5, "lifetime_ps": 8.7, "percent_of_heat": 3.0}, {"branch": 2, "at": "q = (0, 1/3, 0)", "equivalent_wavevectors": 2, "frequency_cm-1": 24, "speed_km_per_s": 2.6, "lifetime_ps": 15, "percent_of_heat": 2.9}, {"branch": 2, "at": "q = (0, 1/3, 1/7)", "equivalent_wavevectors": 4, "frequency_cm-1": 29, "speed_km_per_s": 2.6, "lifetime_ps": 10, "percent_of_heat": 2.8}, {"branch": 5, "at": "q = (0, 1/3, 1/7)", "equivalent_wavevectors": 4, "frequency_cm-1": 48, "speed_km_per_s": 4.2, "lifetime_ps": 4.0, "percent_of_heat": 2.8}], "heat_capacity_weighted_anharmonic_linewidth_percent_of_frequency": 4.6, "cubic_forces_at_classical_thermal_displacements_percent_of_harmonic": 25, "four_phonon_percent_of_heat_carrying_phonons_scattering": 10, "tunnelling_percent_of_conductivity": 28}, "structure": {"cell": {"a": 7.697, "b": 12.791, "c": 7.961, "beta": 101.33}, "sites": [["La", "4e", 0.1594, 0.1667, 0.1333], ["La", "4e", 0.2394, 0.5933, 0.0423], ["Ge", "4e", 0.338, 0.6166, 0.5921], ["S", "4e", 0.1297, 0.7054, 0.6966], ["S", "4e", 0.1365, 0.1206, 0.4979], ["S", "4e", 0.1713, 0.5272, 0.3823], ["S", "4e", 0.4198, 0.0068, 0.2827], ["S", "4e", 0.4641, 0.2319, 0.9511]], "relaxed_in": "r²SCAN", "starting_structure": "a measured one from the Crystallography Open Database"}, "ground_state": {"method": "r²SCAN", "program": "dft", "energy_above_hull_meV_per_atom": 0, "magnetic_order": "none"}, "notes_on_the_results": {"notes": ["The direction of the lowest principal value lies 25° from the normal to b and c.", "The conductivity would be 8% higher without four-phonon scattering, and unchanged in the relaxation-time approximation.", "Our own correction for the longest sound waves, which phono3py's mesh samples poorly, gives 15% of the conductivity.", "The grains' walls are taken to scatter every phonon. The conductivity in grains includes 0.25 W/(m K) of tunnelling, which was calculated again with the walls' scattering added to the modes' widths. The values by axis within one grain include tunnelling.", "Tunnelling isn't calculated again for the mean values without four-phonon scattering and with one isotope of each element, but is held at 0.25 W/(m K).", "By the fitted force constants, the lowest optical mode at Γ is 51 cm⁻¹, with 57% of its kinetic energy on La (31% on La2 and 26% on La1), 24% on S and 19% on Ge; and the lowest mode of the waves that double the cell, at q = (0, 1/2, 0), is 30 cm⁻¹, moving the atoms mostly along c, with 57% of its kinetic energy on La (29% on La1 and 27% on La2), 29% on S and 15% on Ge. Under 40 cm⁻¹ the fit can be off by tens of cm⁻¹, and can hide a weak instability. A mode can be low because its atoms are heavy, so these shares needn't show which atom is held most loosely.", "At 600 K its phonons are strongly damped. Heat then also shifts their frequencies, which is left out, and can change the value by a third or more.", "A separate calculation of its harmonic spectrum, by frozen waves, found no imaginary mode at its own wavevectors.", "The remaining notes are on the crystal's structure and ground state.", "Learned potentials relaxed some other structures of this formula and put them higher, and DFT didn't calculate them, so one may still be lower."]}, "run_times": {"this_property": ["Drawing of randomly displaced supercells: 3 s on 4 vCPUs (AMD EPYC).", "r²SCAN single point, 74 runs: from 20 s (96 atoms, 4 k-points) to 1.9 min (160 atoms, 2×2×2 k-mesh) on 16 vCPUs (AMD EPYC), summing to 50 min.", "r²SCAN DFPT permittivity and Born charges with their ground state (32 atoms, 24 k-points, further k-points of its own for the field's response): 66 s on 16 vCPUs (AMD EPYC).", "phono3py and FourPhonon, phonon Boltzmann transport with three-phonon scattering and randomly sampled four-phonon processes, after a fit of force constants to given forces (32 atoms, 147 three-phonon q-points): 11 min on 16 vCPUs (AMD EPYC).", "Together these used 17 vCPU-hours."]}}